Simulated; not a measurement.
{"formula": "CuAl3As2Se2", "space_group": "P-4m2", "property": "point defect", "of": {"defect": "Al vacancy", "site": ["Al", "1d", 0, 0, 0.5]}, "method": {"name": "r²SCAN supercell at one k-point, searched from several starting structures in PBEsol, corrected for its size, and set against HSE06's band edges", "program": "VASP 6.6.1, with our DFT code for the band edges and the permittivity, and pydefect 0.10.1 for the correction", "known_error": "This sort of defect wasn't checked systematically, but donors' levels deeper than 0.1 eV were 0.4 eV from measured ones on average, and anion vacancies' 0.6 eV; formation energies were 0.5 eV off for Schottky and Frenkel pairs, nearly all in halides, and a like calculation of neutral oxygen vacancies was 0.8 eV off."}, "notes": ["At a charge of −1 or above, the vacancy's holes can bond the anions around it in many ways. So further starting structures brought those anions together, or moved one towards the empty site. The most promising new structures, if any, were also relaxed in r²SCAN, and count where it finds them clearly lower. A still lower one isn't ruled out.", "The remaining notes are on the crystal's structure and ground state.", "r²SCAN puts Cu's and Ag's filled d levels too high, so such a compound's gap is typically 0.6 to 1.1 eV too narrow, and can close."], "caution": "Some of these results are doubtful; see the notes after them.", "values": {"host_band_gap_eV": 2.03, "stable_charges": null, "transition_levels": [{"charges": "-1/-3", "above_valence_band_eV": null, "below_conduction_band_eV": null}], "formation_energy_with_fermi_level_at_valence_band_top_eV": {"-1": null, "-3": 5.46}, "formation_energy_with_fermi_level_in_mid_gap_eV": 2.41, "growth_for_these_energies": {"favours_the_defect": "most", "chemical_potentials_from_elements_at_0_K_eV": {"Al": -1.25}, "in_equilibrium_with": ["the phases into which the crystal would decompose, in its place", "elemental As", "solid AlAs from the Materials Project"]}, "opposite_growth": {"chemical_potentials_from_elements_at_0_K_eV": {"Al": -1.03}, "in_equilibrium_with": ["the phases into which the crystal would decompose, in its place", "elemental Cu", "solid CuAlSe₂ from the Materials Project", "solid CuAl₅Se₈ (structure by analogy)"], "adds_to_formation_energy_eV": 0.22}}, "structure": {"cell": {"a": 3.972, "c": 11.271}, "sites": [["Cu", "1a", 0, 0, 0], ["Al", "1d", 0, 0, 0.5], ["Al", "2f", 0.5, 0.5, 0.2469], ["As", "2g", 0, 0.5, 0.3728], ["Se", "2g", 0, 0.5, 0.8779]], "relaxed_in": "r²SCAN", "starting_structure": "a calculated one, made by putting other elements into a structure from the Materials Project or the Crystallography Open Database and relaxing it with the learned potential PET-OMat"}, "ground_state": {"method": "r²SCAN", "program": "our DFT code", "energy_above_hull_meV_per_atom": 10, "magnetic_order": "none"}, "notes_on_the_results": {"notes": ["Charges from +1 to −3 were calculated, in a supercell of 64 atoms whose images lie 11.2 Å apart. There, at one mean-value k-point, away from Γ, VASP relaxed 13 defect structures with PBEsol, and then, with r²SCAN, the best at each charge that the defect held. A relaxation stops, often at its first step in the second functional, once it is predicted to gain under 4 meV more in the first or 8 meV in the second, and that gain is counted. One that runs out of steps may have up to 50 meV left. The size correction (after Kumagai and Oba) uses a static permittivity of 9.4 to 9.7 by axis. Of two sites it is on the one that is lowest at a charge of −3, by 0.07 eV in PBEsol. Its other charges were started only there, and on another site its levels may differ.", "Aligned by the mean electrostatic potential, HSE06's valence-band top lies 0.62 eV below r²SCAN's, and its conduction-band bottom 0.02 eV above r²SCAN's, whose gap is 1.39 eV with the supercell's settings. Unless it is said below, a deep level stays put while those edges move, so its depth changes by that edge's shift.", "The level (−1/−3) isn't given: a further hole may well be held like the one before it, but this method can't show how deeply.", "At a charge of −3, its 4 nearest As (at first 2.45 Å away) move about 0.2 Å inwards. At a charge of +1, one As atom nearby moves 2.3 Å, into the empty site, and then has 3 As at 2.49 Å.", "These energies put the crystal 10 meV per atom above its competing phases of other formulas, which is within the functional's error, so it is taken as level with them, which narrows the chemical potentials' range or fixes them.", "The following capture's numbers are only for information, and aren't settled, since the energy of one of its two charges isn't. At a charge of +1 the defect can capture an electron from the conduction-band bottom, which frees 1.10 eV. The atoms then move, by 4.1 amu^½ Å in mass-weighted distance, and give 0.38 eV to phonons, so the emission peaks at 0.72 eV. Of that relaxation, 0.03 eV is the correction for the cell's size, mostly for the ions' polarisation beyond it. The motion and its forces are only those within the cell. By the forces that set off that motion, the phonons' mean energy is 23 meV, and so the Huang–Rhys factor is 16. That makes the band 0.22 eV wide at half its height in the cold, and 0.34 eV at 300 K. The two states' parabolas cross 0.35 eV up, which is the classical barrier to capture without light. Any error in HSE06's gap passes into these energies. This capture is at the level (+1/0), 0.93 eV above the valence-band top and 1.10 eV below the conduction-band bottom. That isn't among the levels above, since the state at a charge of 0 misses being stable by 0.34 eV where it comes nearest. In that state, with one unpaired electron and 40% of the atoms' spin on two Al, one As atom nearby moves 2.3 Å, into the empty site, and then has 3 As at 2.50 Å.", "These further numbers aren't settled. By r²SCAN's own states, at +1, 0, −1 and −3, (+1/−3) lies 0.60 eV above the valence-band top. With a calculated band mass of 0.93 free-electron masses, a hydrogen-like model would bind the hole at a charge of −2 by roughly 1.2 eV, though it doesn't hold for so tight an orbit.", "With the Fermi level at the conduction-band bottom, Cu on Al's site and a distant vacancy of Cu together cost 1.7 eV less, so there this vacancy may turn into such a pair. A charge of −2 may be stable too, since there is only a bound on its energy. Whether a charge more positive than −1 is stable isn't known, since that turns on an energy that this method can't give.", "These numbers aren't settled, and are only for information. The charges that came out stable are +1 and −3. With the Fermi level at the valence-band top, the formation energy came out at 3.08 eV at a charge of +1, 4.01 eV at 0 and 4.96 eV or less at −1. A bound isn't a run's energy, but that of the next charge with a weakly bound carrier added. Counted from the valence-band top, the runs put the level (+1/−3) at 0.60 eV.", "With the Fermi level less than 0.21 eV below the conduction-band bottom its energy is below zero, so it would form until it had pushed the Fermi level back.", "The size correction reaches 1.9 eV, so the energy at a charge of −3 is less sure. No charge more positive than +1 was calculated, though one was stable low in the gap for most such vacancies that we took further, so a level may be missing. At a charge of +1 it has in effect become As on Al's site beside a vacancy of As. No barrier to that change was calculated, so a plain vacancy may persist, with other levels. Only the nearest neighbours are listed, so longer bonds may be left out."]}, "run_times": {"this_property": ["Our DFT code, r²SCAN single point (8 atoms, 50 k-points): 8 s on 4 vCPUs (AMD EPYC).", "Our DFT code, HSE06 single point with band energies (8 atoms, 147 k-points, bands at 3 k-points): 88 s on 16 vCPUs (AMD EPYC).", "Our DFT code, r²SCAN single point with band energies (8 atoms, 150 k-points, bands at 4 k-points): 13 s on 4 vCPUs (AMD EPYC).", "Our DFT code, r²SCAN DFPT Γ-point phonons, permittivity and Born charges with their ground state (8 atoms, 128 k-points, further k-points of its own for the field's response): 41 s on 16 vCPUs (AMD EPYC).", "pydefect, finite-size charge corrections, 15 runs: 2 to 3 s each on 4 vCPUs (AMD EPYC), summing to 34 s.", "Its runs, timed or not, include those on the perfect crystal, and any on an element, but not those behind its hull of competing phases."]}}